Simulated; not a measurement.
{"material": "amorphous Sb₁₈Ge₇Te₇₅", "family": "selector and phase-change alloys", "design": {"base": "Te", "second": "Ge", "second_percent": 7, "third": "Sb", "third_percent": 18, "fourth": null, "fourth_percent": 0}, "nominal_atomic_percent": {"Ge": 7.0, "Sb": 18.0, "Te": 75.0}, "method": "One cell of this glass, which learned potentials quenched from the melt and DFT then relaxed. One cell's values scatter about the glass's. The melts were cooled under a load, which was chosen to bring six trial glasses near their measured densities. So fast a quench leaves more disorder than a real glass has, and the composition may really crystallise or unmix. VASP then calculated the cells in r²SCAN+rVV10 at one k-point, without spin. A cell counts as relaxed if no force is over 0.15 eV/Å. A learned potential proposes how the ions follow a strain or a field, and directions in which it slides are pinned. That can leave one cell's modulus a fifth too high. The moduli are Voigt's averages, an upper bound. Neighbours are counted within 0.4 Å of the sum of their covalent radii but not across four-membered rings, and their means are over the atoms. The mean bond length averages each kind of bond's median. The formation energy is from the elements' crystals and molecules, whose runs had their own cutoff and k-meshes, with no correction. The electrons' responses are plain r²SCAN's. The spectrum is of independent electrons on a finer mesh, with the empty bands raised by HSE06's shift. Tauc's line is fitted where α is 100,000 to 400,000 per cm. The index is at 1550 nm, from that spectrum alone. The index leaves out the defects' absorption, below the Tauc gap or under 0.25 eV in r²SCAN. A nearly gapless cell's index can be a fifth from the others'.", "check_against_measurements": {"summary": "Against measurements on chalcogenide films and glasses, this method's mean error, and its root-mean-square error in a change, were: density 3% low and 4% (32 cases, and 1 with no value); Young's modulus 14% low and 20% (32 cases); index 7% high and 11% (18 cases); dielectric constant κ 4% high and 24% (8 cases, and 2 with no value); Tauc gap 22% low and 29% (27 cases). Over amorphous materials of all sorts, they were 1% high and 2% for 50 bond lengths, and 1% high and 13% for 53 coordination numbers. Between like materials the Tauc gap did no better than predicting no change. There were too few cases to judge dielectric constant κ. No formation energy or thermal conductivity was compared.", "properties": {"density": {"bar": "met", "least_change_taken_as_resolved": "10%"}, "Young's modulus": {"bar": "missed, with an error in a change of 20%, against a bar of 13% and 44% for predicting no change", "least_change_taken_as_resolved": "22%"}, "refractive index": {"bar": "missed, with an error in a change of 11%, against a bar of 3.5% and 22% for predicting no change", "least_change_taken_as_resolved": "13%"}, "mean bond length": {"bar": "missed, with an error in a change of 2.7% among films, against a bar of 2% and 22% for predicting no change", "least_change_taken_as_resolved": "4%"}, "mean coordination number": {"bar": "missed, with an error in a change of 13% (15% among films), against a bar of 10% and 69% for predicting no change", "least_change_taken_as_resolved": "17%"}}, "failed": {"Tauc gap, between like materials": "an error in a change of 29%, against a bar of 9% and 24% for predicting no change"}}, "atoms_in_the_cell": {"Ge": 7, "Sb": 18, "Te": 75}, "density_g_per_cm3": 5.722, "youngs_modulus_gpa": 19.326, "mean_coordination": 2.38, "mean_bond_length_angstrom": 2.805, "formation_energy_ev_per_atom": 0.046, "bulk_modulus_gpa": 16.679, "shear_modulus_gpa": 7.394, "failures": [], "structure_from_the_learned_potential": {"cubic_cell_side_angstrom": 15.041, "positions_angstrom": {"Ge": [[14.587, 9.177, 7.473], [0.576, 3.474, 14.291], [8.05, 15.017, 2.419], [12.249, 4.904, 1.36], [11.035, 8.321, 7.835], [13.848, 6.475, 13.338], [4.429, 14.591, 11.258]], "Sb": [[3.509, 8.716, 14.697], [14.685, 5.487, 5.147], [12.896, 12.97, 14.304], [8.045, 9.595, 4.778], [8.533, 12.014, 0.233], [7.783, 1.162, 10.269], [5.667, 12.353, 4.163], [0.078, 0.444, 11.624], [5.823, 1.928, 4.832], [10.139, 13.093, 11.012], [9.587, 5.84, 13.241], [7.681, 7.065, 8.456], [1.707, 12.159, 10.635], [3.736, 14.429, 7.585], [12.59, 12.662, 5.456], [10.045, 9.542, 11.248], [4.176, 5.481, 9.91], [1.477, 6.943, 2.251]], "Te": [[15.028, 11.323, 0.19], [13.675, 12.841, 11.629], [3.991, 5.181, 5.279], [4.554, 12.393, 9.8], [7.768, 5.705, 0.361], [10.568, 5.495, 3.3], [6.072, 9.218, 0.961], [11.058, 10.783, 14.167], [12.151, 1.571, 9.301], [5.927, 10.806, 6.612], [2.217, 9.706, 1.974], [5.493, 12.512, 1.002], [11.872, 13.606, 2.85], [2.144, 11.819, 6.331], [14.189, 2.399, 7.379], [1.77, 9.747, 8.715], [0.917, 9.793, 12.912], [8.502, 2.299, 3.456], [12.957, 4.075, 12.534], [11.293, 10.133, 5.182], [4.825, 9.284, 11.004], [9.229, 8.547, 2.121], [10.142, 4.52, 9.091], [4.611, 1.449, 9.475], [4.295, 6.043, 1.692], [11.211, 7.085, 10.389], [13.72, 7.635, 3.584], [5.492, 0.16, 1.884], [14.559, 4.088, 2.169], [12.174, 13.881, 8.712], [10.277, 0.801, 11.783], [9.021, 2.246, 7.727], [11.418, 10.156, 2.348], [1.876, 2.982, 11.816], [5.73, 3.155, 12.976], [7.935, 4.172, 11.289], [13.78, 8.488, 11.667], [12.609, 10.464, 8.571], [4.305, 11.007, 13.223], [0.091, 4.305, 10.173], [5.031, 6.781, 12.28], [8.007, 13.507, 9.184], [6.64, 3.586, 7.087], [2.429, 3.628, 6.978], [13.679, 6.719, 7.599], [2.717, 1.228, 5.476], [11.771, 1.562, 3.98], [9.35, 14.746, 0.181], [0.919, 14.36, 8.956], [8.157, 6.911, 5.683], [8.551, 9.773, 8.739], [0.106, 9.817, 4.948], [14.216, 0.919, 14.717], [11.167, 3.269, 14.641], [8.812, 12.893, 3.721], [10.276, 13.735, 6.671], [12.11, 7.199, 0.078], [1.19, 0.26, 1.44], [2.159, 7.367, 5.193], [14.717, 13.059, 2.694], [5.357, 9.411, 3.705], [3.258, 3.652, 2.63], [7.66, 12.267, 12.527], [2.346, 14.248, 12.865], [1.25, 6.22, 14.17], [14.222, 0.798, 5.137], [11.891, 4.163, 5.345], [2.879, 13.206, 3.998], [2.952, 2.324, 0.118], [6.428, 14.615, 6.204], [4.899, 7.629, 8.18], [7.135, 3.042, 0.404], [6.493, 14.962, 12.875], [8.241, 8.397, 13.019], [1.619, 6.618, 9.66]]}}, "structure_relaxed_by_dft": {"cubic_cell_side_angstrom": 15.27, "positions_angstrom": {"Ge": [[14.932, 9.299, 7.759], [1.271, 3.395, 14.145], [8.058, 0.066, 2.389], [12.219, 5.013, 1.444], [11.665, 8.028, 7.796], [13.878, 6.318, 13.501], [4.503, 14.615, 11.342]], "Sb": [[3.643, 8.482, 0.03], [14.59, 5.216, 4.855], [13.242, 13.249, 14.423], [8.19, 9.934, 4.931], [8.831, 12.308, 0.181], [7.911, 1.202, 10.523], [5.577, 12.687, 3.873], [0.074, 0.203, 11.442], [5.999, 2.151, 4.836], [10.179, 13.267, 11.045], [9.76, 6.129, 13.459], [7.943, 7.193, 8.511], [1.791, 12.214, 10.769], [4.139, 14.782, 7.477], [12.783, 12.982, 5.42], [10.203, 9.654, 11.092], [4.266, 5.394, 10.242], [1.665, 7.133, 2.86]], "Te": [[15.152, 11.39, 0.101], [13.959, 12.945, 11.669], [4.032, 5.197, 5.536], [4.624, 12.358, 10.03], [7.886, 6.029, 0.347], [10.608, 5.788, 3.373], [6.149, 9.548, 0.921], [11.268, 11.217, 14.272], [12.284, 1.514, 9.341], [5.898, 10.88, 6.685], [2.207, 9.807, 2.108], [5.494, 12.395, 0.966], [11.708, 14.009, 2.94], [2.353, 11.746, 6.572], [14.277, 2.335, 7.471], [1.918, 9.8, 9.055], [0.686, 9.602, 13.228], [8.518, 2.451, 3.343], [12.963, 3.918, 12.772], [11.663, 10.321, 5.16], [4.887, 9.18, 11.473], [9.312, 9.019, 2.087], [10.354, 4.438, 9.085], [4.787, 1.332, 9.632], [4.679, 6.209, 2.193], [11.243, 7.127, 10.397], [14.105, 7.728, 3.658], [5.47, 0.069, 2.13], [14.452, 3.998, 2.257], [12.353, 13.978, 8.89], [10.417, 0.64, 11.972], [9.005, 2.281, 7.877], [11.633, 10.468, 2.357], [1.977, 2.894, 11.637], [5.95, 3.388, 13.047], [8.318, 4.279, 11.505], [13.789, 8.341, 11.823], [12.784, 10.419, 8.655], [3.743, 10.741, 13.497], [0.073, 4.431, 10.347], [5.075, 6.622, 12.692], [8.077, 13.888, 9.276], [6.815, 3.864, 7.079], [2.417, 3.748, 7.298], [14.15, 6.81, 7.755], [2.727, 1.382, 5.845], [11.667, 1.558, 4.148], [9.354, 15.12, 0.137], [1.072, 14.346, 8.98], [8.118, 7.196, 5.69], [8.516, 9.975, 8.814], [0.422, 9.974, 5.256], [14.7, 1.6, 14.752], [11.065, 3.484, 14.839], [8.942, 13.333, 3.828], [10.497, 13.842, 6.817], [12.34, 7.268, 0.101], [1.214, 0.437, 1.37], [2.404, 7.594, 5.588], [14.69, 13.695, 2.219], [5.454, 9.706, 4.046], [3.344, 3.845, 2.74], [7.661, 12.434, 12.806], [2.405, 14.646, 12.948], [1.084, 6.013, 14.311], [14.194, 0.864, 5.127], [11.876, 4.389, 5.422], [2.861, 13.462, 4.382], [3.389, 2.573, 0.156], [6.704, 15.071, 6.202], [5.103, 7.561, 8.567], [7.247, 3.362, 0.261], [6.505, 14.979, 13.073], [8.451, 8.727, 13.048], [1.744, 6.677, 10.091]]}}, "run_times": ["melt and quench on a learned NEP in LAMMPS, and an anneal on PET-MAD-S 1.6, 6 runs (100 atoms): 735 to 1,061 s each on 4 vCPUs (Intel Xeon).", "r²SCAN+rVV10 relaxation in VASP, 6 runs (100 atoms): 1,312 to 3,082 s each on 16 vCPUs (AMD EPYC, Intel Xeon).", "r²SCAN response to a field in VASP, with no result, 3 runs: 147 to 13,713 s each on 16 vCPUs (AMD EPYC).", "r²SCAN+rVV10 elastic constants in VASP, 6 runs (100 atoms): 1,225 to 2,331 s each on 16 vCPUs (AMD EPYC, Intel Xeon).", "HSE06 levels in VASP, 4 runs (100 atoms): 247 to 347 s each on 16 vCPUs (AMD EPYC, Intel Xeon).", "r²SCAN optical spectrum in VASP, 4 runs (100 atoms): 481 to 1,115 s each on 16 vCPUs (AMD EPYC, Intel Xeon).", "r²SCAN response to a field in VASP (100 atoms): 8,741 s on 16 vCPUs (AMD EPYC)."]}